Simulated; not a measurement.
{"formula": "Ce15B8N25", "space_group": "R-3c", "property": "a calculation that gave no result", "of": "relaxed structure and ground state", "method": {"name": "r²SCAN0", "program": "The DFT code and perhaps", "in_general": "The crystal is relaxed with density functional theory in a plane-wave PAW code, using r²SCAN0, a hybrid of r²SCAN with a quarter of exact exchange, with spin. DFT starts from a learned potential's guess (PET-MAD or PET-OMat) where that lies near the starting structure, and from the starting structure too where the guess goes far. A few collinear magnetic orders are tried wherever a moment survives, and the relaxation keeps the starting symmetry unless such an order lowers it. All this is at 0 K, for perfectly ordered crystals, without zero-point energy, spin–orbit coupling, a Hubbard U or long-range dispersion forces. Here r²SCAN relaxes each crystal first and searches its magnetic orders. r²SCAN0 then relaxes it again on a coarser k-mesh, and its energy is corrected to the usual mesh by the change that r²SCAN shows between the two. In HSE06, where we tested it, that leaves an error of about 2 meV per atom in an insulator, and up to 20 in a metal. Where both functionals give a crystal no moments and a gap of over 0.15 eV, and r²SCAN shows that the coarser mesh displaces its structure, that is corrected in the same way."}, "notes": ["Its times may leave out other runs that it had begun."], "structure": {"relaxed_in": null, "starting_structure": "a measured one from the Crystallography Open Database", "before_relaxation": {"space_group": "R-3c", "cell": {"a": 14.5, "c": 21.155}, "sites": [["Ce", "18e", 0.1494, 0, 0.25], ["Ce", "36f", 0.0018, 0.2597, 0.8373], ["Ce", "36f", 0.0161, 0.158, 0.0719], ["B", "12c", 0, 0, 0.165], ["B", "36f", 0.029, 0.469, 0.626], ["N", "6b", 0, 0, 0], ["N", "36f", 0.003, 0.207, 0.957], ["N", "36f", 0.0077, 0.4833, 0.4203], ["N", "36f", 0.0147, 0.1063, 0.8333], ["N", "36f", 0.044, 0.453, 0.821]]}}, "notes_on_the_results": {"notes": ["It was stopped before it finished."]}, "run_times": {"this_calculation": ["The learned potential PET-MAD, first guess at the structure, which DFT may not use (96 atoms): 20 s on 4 vCPUs (AMD EPYC).", "r²SCAN single point, 16 runs (96 atoms): from 2.3 min (32 k-points, light settings) to 69 min (72 k-points, spin-polarised) on 16 vCPUs, summing to 4.4 h.", "r²SCAN single point, 67 runs (96 atoms, 32 k-points, spin-polarised, light settings): 33 min to 2.8 h each on 32 vCPUs, summing to 95 h.", "r²SCAN relaxation, 2 runs (96 atoms, 50 k-points): 12 min (8 steps) and 2.8 h (spin-polarised, 9 steps) on 16 vCPUs.", "r²SCAN relaxation (96 atoms, 50 k-points, spin-polarised, 12 steps): 8.9 h on 32 vCPUs (AMD EPYC).", "r²SCAN single point, with its SCF unconverged, 67 runs (96 atoms, 32 k-points, spin-polarised, light settings): 12 to 52 min each on 16 vCPUs, summing to 35 h.", "r²SCAN single point, with its SCF unconverged, 4 runs (96 atoms, 108 k-points, spin-polarised): 2.6 to 4.1 h each on 32 vCPUs, summing to 13 h.", "r²SCAN relaxation, with its SCF unconverged, 3 runs (96 atoms, 50 k-points, spin-polarised): 31 min to 1.9 h each on 16 vCPUs (AMD EPYC), summing to 4.0 h.", "r²SCAN relaxation, out of memory (96 atoms, 50 k-points, spin-polarised): 6 s on 32 vCPUs (Intel Xeon).", "r²SCAN single point, out of memory, 2 runs (96 atoms, 108 k-points, spin-polarised): 5 s each on 32 vCPUs (Intel Xeon).", "r²SCAN+U single point, 3 runs (96 atoms): from 8.5 min (32 k-points, light settings) to 39 min (32 k-points, spin-polarised, light settings) on 16 vCPUs (Intel Xeon), summing to 70 min.", "r²SCAN+U single point, 9 runs (96 atoms, spin-polarised): from 23 min to 4.2 h (both of those: 32 k-points, light settings) on 32 vCPUs, summing to 18 h.", "r²SCAN+U search for the lowest filling of the orbitals (96 atoms, 4 k-points, spin-polarised, light settings): 24 min on 32 vCPUs (AMD EPYC).", "r²SCAN+U single point, with its SCF unconverged, 5 runs (96 atoms, spin-polarised): from 28 min (3×3×3 k-mesh) to 1.8 h (32 k-points, light settings) on 16 vCPUs, summing to 5.4 h.", "r²SCAN+U single point, with its SCF unconverged, 10 runs (96 atoms, spin-polarised): from 28 min to 93 min (both of those: 32 k-points, light settings) on 32 vCPUs, summing to 9.8 h.", "r²SCAN+U single point, out of memory, 4 runs (96 atoms, spin-polarised): from 3 s (32 k-points, light settings) to 25 s (108 k-points) on 32 vCPUs, summing to 35 s.", "r²SCAN0 single point, 2 runs (96 atoms, 4 k-points, spin-polarised): 76 min to 2.8 h each on 32 vCPUs (AMD EPYC).", "PBEsol+U single point (96 atoms, 4 k-points, spin-polarised): 15 min on 16 vCPUs (AMD EPYC).", "PBEsol+U single point (96 atoms, 4 k-points, spin-polarised): 58 min on 32 vCPUs (AMD EPYC).", "PBEsol+U search for the lowest filling of the orbitals, with its SCF unconverged, 2 runs (96 atoms, 4 k-points, spin-polarised, light settings): 11 min each on 4 vCPUs (Intel Xeon).", "r²SCAN0 single point, with its SCF unconverged, 4 runs (96 atoms, 4 k-points, spin-polarised): 11 to 62 min each on 32 vCPUs, summing to 2.6 h.", "PBEsol+U single point, with its SCF unconverged, 2 runs (96 atoms, 4 k-points, spin-polarised): 78 to 81 min each on 16 vCPUs.", "r²SCAN0 relaxation, unfinished (96 atoms, 4 k-points, spin-polarised): 10 h on 32 vCPUs (Intel Xeon).", "Together these used 6124 vCPU-hours."]}}